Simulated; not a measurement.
{"formula": "SrGeF6", "space_group": "Fm-3m", "property": "elastic stiffness", "method": {"name": "r²SCAN, from the stresses under strains of about 1% with the atoms relaxed, at 0 K", "program": "our DFT code", "known_error": "In our tests of r²SCAN on semiconductors and insulators without moments, the bulk modulus was typically 6% from the measured one (167 crystals), and the shear modulus 4%, mostly too high (57)."}, "notes": ["The constants are the independent ones, in Voigt's notation.", "The first three moduli are a polycrystal's, as Hill's means of Reuss's and Voigt's bounds, and they give the sound speeds and the Debye temperature. The hydrostatic bulk modulus is a single crystal's, in the limit of zero pressure. The minimum conductivity is Cahill's estimate of what vibrations alone would carry in the same solid fully disordered, at high temperature, and isn't the crystal's.", "An elastically stable crystal can still have unstable vibrations.", "The remaining notes are on the crystal's structure and ground state.", "The gap of a halide in r²SCAN is typically 25 to 35% too narrow, by our tests."], "caution": "Some of these results are doubtful; see the notes after them.", "values": {"bulk_modulus_GPa": 55.4, "shear_modulus_GPa": 20.8, "young_modulus_GPa": 55.4, "poisson_ratio": 0.33, "elastically_stable": true, "elastic_constants_GPa": {"C11": 146, "C12": 10.3, "C44": 6.7}, "density_g_per_cm3": 3.06, "hydrostatic_bulk_modulus_GPa": 55.4, "bulk_modulus_bounds_GPa": [55.4, 55.4], "shear_modulus_bounds_GPa": [10.5, 31.1], "universal_anisotropy_index": 9.8, "bulk_over_shear_modulus": 2.66, "young_moduli_along_x_y_z_GPa": [144, 144, 144], "linear_compressibilities_along_x_y_z_per_TPa": [6.02, 6.02, 6.02], "longitudinal_sound_speed_km_per_s": 5.21, "transverse_sound_speed_km_per_s": 2.61, "mean_sound_speed_km_per_s": 2.92, "debye_temperature_K": 329, "minimum_lattice_thermal_conductivity_W_per_m_K": 0.83}, "structure": {"cell": {"a": 8.411}, "sites": [["Sr", "4a", 0, 0, 0], ["Ge", "4b", 0.5, 0.5, 0.5], ["F", "24e", 0.2861, 0, 0]], "relaxed_in": "r²SCAN", "starting_structure": "a calculated one from the Open Quantum Materials Database"}, "ground_state": {"method": "r²SCAN", "program": "our DFT code", "energy_above_hull_meV_per_atom": 33, "magnetic_order": "none"}, "repeats": [{"of": "small strains", "report": ["VASP relaxed and strained the crystal again, in r²SCAN.", "Elastic constants in GPa (atoms relaxed under strains of about 1%): C₁₁ = 143, C₁₂ = 8.0, C₄₄ = 6.5.", "A polycrystal, by Hill's mean: bulk modulus 52.9 GPa, shear modulus 20.5 GPa, Young's modulus 54.5 GPa, Poisson's ratio 0.33. The crystal is so anisotropic that the mean is only a rough guide, since Reuss's and Voigt's bounds put the shear modulus between 10.2 and 30.9 GPa."], "run_times": {"this_calculation": ["The learned potential PET-OMat, finite-difference Hessian to precondition DFT's relaxation, 3 runs (8 atoms): 11 to 13 s each on 4 vCPUs (AMD EPYC), summing to 36 s."]}}], "notes_on_the_results": {"notes": ["The crystal is so anisotropic that its polycrystal's shear modulus, and what follows from that, is only a rough guide.", "The remaining notes are on the crystal's structure and ground state.", "The crystal lies 33 meV per atom above another structure of this formula, one built by analogy with a form of BaGeF₆, in space group R-3m."]}, "run_times": {"this_property": ["Our DFT code, r²SCAN relaxation in a fixed cell for the elastic constants, 2 runs (8 atoms, 5×5×5 k-mesh, 3 steps): 16 s each on 4 vCPUs (AMD EPYC)."]}}